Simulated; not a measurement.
{"formula": "Zn2FeV3O8", "space_group": "R-3m", "property": "lattice thermal conductivity", "of": {"temperature_K": 300}, "method": {"name": "harmonic phonons by finite displacements in r²SCAN+U", "program": "Our DFT code for the forces and phonopy 4.13 for the interpolation, with our own scripts for the force constants and sums", "known_error": "In our tests of r²SCAN, 11 of 136 crystals with a measured structure had an imaginary mode, and in 7 crystals whose lowest mode was at 20i to 73i cm⁻¹, VASP's lay within 9 cm⁻¹ of it."}, "notes": ["Wavevectors q are in the reciprocal axes of the conventional cell.", "The remaining notes are on the crystal's structure and ground state.", "In our tests on oxides, the gap in r²SCAN with a U missed measured ones by 0.5 eV on average, and was about as often too wide as too narrow.", "r²SCAN+U can choose the wrong magnetic order, or give one to a crystal that really has none."], "values": {"conductivity_W_per_m_K": null}, "structure": {"cell": {"a": 5.951, "c": 14.595}, "sites": [["Zn", "6c", 0, 0, 0.3758], ["Fe", "3a", 0, 0, 0], ["V", "9d", 0.5, 0, 0.5], ["O", "6c", 0, 0, 0.2387], ["O", "18h", 0.1539, 0.8461, 0.0867]], "relaxed_in": "r²SCAN+U (U = 2.5 eV on Fe and 1 eV on V)", "starting_structure": "a guess, made by putting other elements into another crystal's structure, and relaxing or resizing it with learned potentials"}, "ground_state": {"method": "r²SCAN+U", "program": "our DFT code", "energy_above_hull_meV_per_atom": 1, "magnetic_order": "ferrimagnetic"}, "notes_on_the_results": {"notes": ["No conductivity was calculated, since the Boltzmann equation needs every phonon to be real.", "There are imaginary modes at 2 of the 4 wavevectors that were calculated. The lowest calculated mode is 315i cm⁻¹ at q = (0, 1/2, 1). It has 74% of its kinetic energy on O and 23% on V, and moves the atoms mostly perpendicular to c. O moves furthest. So the crystal, as calculated, would distort at 0 K."]}, "run_times": {"this_property": ["Our DFT code, r²SCAN+U single point, 48 runs (spin-polarised): from 11 s (14 atoms, 8×8×8 k-mesh) to 8.4 min (28 atoms, 256 k-points) on 16 vCPUs, summing to 4.1 h.", "Our DFT code, PBEsol+U single point, 6 runs (14 atoms, spin-polarised): from 6 s (50 k-points, light settings) to 25 s (4×4×4 k-mesh) on 4 vCPUs (Intel Xeon), summing to 67 s.", "Our DFT code, PBEsol+U single point (14 atoms, 400 k-points, spin-polarised): 13 s on 16 vCPUs (Intel Xeon).", "Our DFT code, PBEsol+U search for the lowest filling of the orbitals, 3 runs (14 atoms, 16 k-points, spin-polarised, light settings): 5 s to 2.9 min each on 4 vCPUs, summing to 3.8 min.", "Our DFT code, PBEsol+U relaxation (14 atoms, 5×5×5 k-mesh, spin-polarised, 9 steps): 23 s on 4 vCPUs (AMD EPYC).", "Our DFT code, PBEsol+U relaxation, 3 runs (14 atoms, spin-polarised): from 5 s (5×5×5 k-mesh, 2 steps) to 17 s (7×7×7 k-mesh, 2 steps) on 16 vCPUs (AMD EPYC), summing to 35 s.", "Our DFT code, PBEsol+U single point with band energies, 2 runs (14 atoms, 7×7×7 k-mesh, spin-polarised): 8 s (bands at 33 k-points) and 16 s (bands at 148 k-points) on 16 vCPUs (AMD EPYC).", "Our DFT code, PBEsol+U DFPT permittivity and Born charges with their ground state (14 atoms, 162 k-points, further k-points of its own for the field's response, spin-polarised): 58 s on 16 vCPUs (AMD EPYC).", "phonopy, phonon spectrum and thermal properties from given force constants (14 atoms): 5 s on 4 vCPUs (AMD EPYC).", "phonopy, phonon density of states from given force constants (14 atoms): 3 s on 4 vCPUs (AMD EPYC).", "Together these used 66 vCPU-hours."]}}